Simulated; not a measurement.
{"formula": "PuBr2Cl6", "space_group": "C2/c", "property": "orbital make-up of the electronic states", "method": {"name": "r²SCAN+rVV10, with Löwdin's projections of the states", "program": "our DFT code", "known_error": "In our tests on 61 crystals, our DFT code and VASP agreed within 0.05 eV on a centre and 1 point on a share nine times in ten, but another choice of orbitals often changes a share by 10 to 60% of itself, and typically moves a centre by 0.1 eV, or by 0.3 for an early metal's d and 0.7 for a metal's p."}, "notes": ["Our DFT code projects the states on free atoms' orbitals, made orthogonal by Löwdin's method, and our own script averages over energy, so counts and shares are approximate.", "A shell's centre is the mean energy of the middle 80% of its filled states, over all its element's atoms, and its marks are the means around their 10% and 90% points. Its count includes its share of the bonds, so a formally empty shell has one too.", "Energies are from the valence-band top, and states are counted down to −12 eV, or −17 for Pu 6d, Br 4p and Cl 3p. A shell may have gaps between its marks, so its centre is a mean and needn't be a level. Weight in a distant band can pull a mark far out, and the centre too.", "In reality the 5f states of Pu are much changed by spin–orbit coupling and by correlation, which are left out, so their figures are only a rough guide.", "The shares of the highest filled and the lowest empty state are means over any states that are degenerate with them. Those within 0.3 eV can differ, since a flatter band nearby can outweigh that state.", "The rest of the states lies in shells that aren't named, such as most elements' outer s, or in no orbital, as between the atoms. Most metals' empty p shells aren't projected on, so their neighbours' counts and shares take in part of that weight.", "The d shell of Pu is wide enough to take in part of the neighbours' states, so its weight in the filled states can be too high.", "These states are calculated without spin–orbit coupling, which would split Br 4p.", "The remaining notes are on the crystal's structure and ground state.", "A partly filled 5f shell has several states in r²SCAN, and a calculation can end in one that is up to 0.1 eV per atom above the lowest, with another gap and another ranking of the magnetic orders.", "r²SCAN puts the filled 5f levels of plutonium too high and the empty ones too low, so the real gap may be much wider than r²SCAN's, as it was by 1.5 to 2 eV in our tests of three dioxides.", "r²SCAN+rVV10 can choose the wrong magnetic order, or give one to a crystal that really has none."], "caution": "The crystal's structure or ground state is in some doubt; see the notes after the results.", "structure": {"cell": {"a": 13.13, "b": 12.013, "c": 7.223, "beta": 98.28}, "sites": [["Pu", "4e", 0, 0.0872, 0.25], ["Br", "8f", 0.1353, 0.4984, 0.1593], ["Cl", "8f", 0.1044, 0.0738, 0.9588], ["Cl", "8f", 0.1205, 0.2254, 0.4139], ["Cl", "8f", 0.1334, 0.3691, 0.91]], "relaxed_in": "r²SCAN+rVV10", "starting_structure": "a calculated one from the Alexandria database"}, "values": {"filled_shells": {"Pu 6d": {"electrons_per_atom": 2.2, "centre_eV": null, "lower_mark_eV": null, "upper_mark_eV": -1.9}, "Pu 5f": {"electrons_per_atom": 4.9, "centre_eV": -1.68, "lower_mark_eV": -2.8, "upper_mark_eV": -0.7}, "Br 4p": {"electrons_per_atom": 4.9, "centre_eV": -1.82, "lower_mark_eV": -5.4, "upper_mark_eV": -0.4}, "Cl 3p": {"electrons_per_atom": 5.2, "centre_eV": -2.5, "lower_mark_eV": -4.4, "upper_mark_eV": -1.1}}, "shares_within_0.3_eV_of_the_valence_band_top_percent": {"Br 4p": 63, "Cl 3p": 36, "Pu 5f": 1}, "shares_within_0.3_eV_of_the_conduction_band_bottom_percent": {"Pu 5f": 87, "Cl 3p": 11, "Pu 6d": 1, "the rest": 1}, "shares_of_the_highest_filled_state_percent": {"Br 4p": 64, "Cl 3p": 35, "Pu 5f": 1}, "shares_of_the_lowest_empty_state_percent": {"Pu 5f": 93, "Cl 3p": 6, "the rest": 1}, "other_spins_edge_below_the_valence_band_top_eV": 0.0, "other_spins_edge_above_the_conduction_band_bottom_eV": 1.12, "top_and_bottom_have_opposite_spins": true}, "ground_state": {"method": "r²SCAN+rVV10", "program": "our DFT code", "energy_above_hull_meV_per_atom": 62, "magnetic_order": "ferromagnetic", "kind_of_order_is_decided_in_this_method": false}, "notes_on_the_results": {"notes": ["Part of Pu 6d lies far down, among the s bands, which pull its lower mark down to −15.0 eV, and can pull its centre too, which comes out at −5.56 eV, so neither is given as a value.", "The remaining notes are on the crystal's structure and ground state.", "The ground state's moments on plutonium are the spins alone, without the orbital moments that spin–orbit coupling brings. The real moments on plutonium, and their order, may be quite different, or they may vanish.", "The magnetic order is undecided, since the lowest states are too close to rank with confidence."]}, "run_times": {"this_property": ["Our DFT code, r²SCAN+rVV10 single point with density of states (18 atoms, 4×4×4 k-mesh, 392-point k-mesh for the density of states, spin-polarised): 3.6 min on 16 vCPUs (Intel Xeon)."]}}